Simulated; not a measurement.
{"material": "amorphous Ta₈₅Al₁₅ oxide", "nominal_atomic_percent": {"Al": 4.48, "O": 70.15, "Ta": 25.37}, "how_its_cells_were_made": "The learned potential PET-MAD-S 1.6 cooled 6 melts of about 100 atoms (starting temperature 4200 to 4400 K) at 92 to 97 K/ps, with its pressure corrected to DFT's, to 45% of their starting temperature, and then to 300 K in a few ps. VASP, in r²SCAN+rVV10 without spin, then relaxed each glass's atoms and volume at 0 K. Springs kept the hot anions from pairing. So fast a quench leaves more disorder than a real glass has, and the composition may really crystallise or unmix.", "cells": 6, "density": {"method": "The volume that VASP's r²SCAN+rVV10 gave after the learned potential's quench.", "known_error": "It was 4% from the measured density (root mean square) in 45 oxide glasses and dense films.", "g_per_cm3": 7.03}, "thermal_conductivity": {"method": "Calculated by the harmonic theory of Allen and Feldman, in r²SCAN+rVV10 without spin, by our plane-wave PAW DFT code. That relaxed each cell's atoms again at its volume, to 0.003 eV/Å, and found its force constants by perturbation theory, at 500 eV and Γ. They were interpolated to 4×4×4 wavevectors, with the long-ranged forces of the Born charges. A mode's diffusivity sums its couplings to the others by the heat flux, and we gave that sum's delta function a Gaussian's standard deviation of 1.1 to 1.2 meV, which is four spacings of the lower half of the modes. The modes have Bose–Einstein statistics, and the structure is frozen at every temperature. Anharmonicity, the long free paths of sound waves, any electrons' heat and a film's interfaces are left out.", "known_error": "It usually reads low, and it failed its check on films. For about 55 bulk oxide glasses at room temperature, it gave a median 0.8 of the measured value, and 0.65 to 1.1 for eight in ten. About a quarter of those were measured as diffusivities, which we multiplied by our own heat capacities. For 19 oxide and nitride films the median was 0.8 too, but that range was 0.5 to 1.6, and it predicted the changes between one laboratory's films no better than assuming none. In–Zn and In–Ga–Zn oxides read 0.45 to 0.75, and no oxide of Hf or Zr could be checked. Other temperatures are nearly unchecked, and the cold values can be much lower still, as Si₃N₄'s was at 100 K.", "numerical_tests": "In tests on three to fourteen oxide cells each, other k-points, a higher cutoff or HSE06 moved the value at 300 K by under 2%. Twice the atoms moved Al₂O₃'s by 2%, and SiO₂'s by −1 ± 8%. VASP's force constants, with our own sum, agreed within 3% in two cells.", "cautions": ["Some of these results are doubtful; see the notes after them."], "at_300_k_w_per_m_k": 0.671, "its_standard_error_over_the_cells": 0.01, "by_cell_at_300_k_w_per_m_k": {"1": 0.613, "2": 0.666, "3": 0.708, "4": 0.65, "5": 0.69, "6": 0.695}, "thermal_diffusivity_at_300_k_mm2_per_s": 0.307, "by_temperature_w_per_m_k": {"100 K": 0.353, "150 K": 0.472, "200 K": 0.558, "250 K": 0.622, "300 K": 0.671, "400 K": 0.736, "500 K": 0.775, "600 K": 0.8}, "notes_on_the_results": {"cautions": ["In cell 5, some interpolated modes away from Γ are imaginary, and are left out."]}}, "minimum_thermal_conductivity": {"method": "Cahill and Pohl's formula, for comparison, with the speeds of sound from Voigt's averages of VASP's r²SCAN+rVV10 elastic constants. For those a learned potential proposed how the ions follow a strain.", "known_error": "For about 75 oxides and nitrides, the value at 300 K was a median 1.0 times the measured one, and 0.7 to 1.6 for eight in ten. Such cells' Young's moduli average about a fifth under the measured ones, so the speeds are probably a tenth low.", "longitudinal_and_transverse_speeds_km_per_s": [4.04, 2.2], "at_300_k_w_per_m_k": 0.76, "at_high_temperature_w_per_m_k": 0.82}, "thermodynamics": {"method": "Our harmonic sums over the same r²SCAN+rVV10 modes of our DFT code, at constant volume.", "known_error": "They weren't checked against measurements. They leave out anharmonicity, expansion, the glass transition and the configurational entropy.", "heat_capacity_j_per_g_k": {"100 K": 0.132, "150 K": 0.195, "200 K": 0.244, "250 K": 0.282, "300 K": 0.31, "400 K": 0.349, "500 K": 0.373, "600 K": 0.387}, "vibrational_entropy_at_300_k_j_per_k_and_mole_of_atoms": 19.7, "zero_point_energy_mev_per_atom": 74.1}, "vibrations": {"method": "Our sums over the same harmonic r²SCAN+rVV10 modes and Allen–Feldman diffusivities of our DFT code, with the cells pooled. A participation ratio is 1 where all atoms share a mode's energy equally.", "known_error": "They weren't checked against measurements. In four cells of various glasses, VASP's wavenumbers agreed within about 5 cm⁻¹ (root mean square). So small a cell describes the lowest band poorly, and overstates a localised mode's participation ratio.", "columns": ["per cent of the modes", "their mean diffusivity in mm²/s", "per cent of the conductivity at 300 K", "their mean participation ratio at Γ", "per cent of the infrared intensity at Γ, by the Born charges of every cell"], "by_wavenumber_per_cm": {"0 to 100": [10.8, 0.523, 25.1, 0.24, 0.7], "100 to 200": [16.7, 0.331, 23.7, 0.34, 3.8], "200 to 300": [15.9, 0.3, 19.0, 0.39, 10.6], "300 to 400": [13.5, 0.267, 12.9, 0.35, 12.2], "400 to 500": [12.1, 0.18, 6.8, 0.25, 11.2], "500 to 600": [7.8, 0.168, 3.4, 0.17, 14.8], "600 to 700": [7.8, 0.222, 3.6, 0.2, 26.1], "700 to 800": [5.5, 0.23, 2.2, 0.19, 11.9], "800 to 900": [4.2, 0.391, 2.1, 0.22, 5.3], "900 to 1000": [4.7, 0.242, 1.2, 0.16, 2.9], "1000 to 1100": [1.1, 0.071, 0.1, 0.07, 0.6]}}, "dielectric_response": {"method": "Perturbation theory in r²SCAN+rVV10 by our DFT code, on a shifted 2×2×2 mesh, with the ions' part from the harmonic modes at Γ. One soft mode can dominate that part in a cell, so these are medians over every cell.", "known_error": "These weren't themselves checked against measurements. In 356 oxide cells both constants were a median 2% above those of a method in VASP, whose static constant erred by about 25% against measured oxides. That one was 1.6 to 1.8 times too high for five of nine films with much La or Zr, and only 0.4 to 0.6 of the four highest measured constants, those of Nb₂O₅, SrTa₂O₆, LaLuO₃ and a bismuth borate.", "electronic_dielectric_constant": 4.01, "static_dielectric_constant": 17.3, "mean_born_charges_e": {"Al": 3.43, "O": -2.39, "Ta": 5.99}}, "run_times": ["r²SCAN+rVV10 relaxation, perturbation theory with a field and Allen–Feldman sums in our DFT code, 6 runs (100 to 101 atoms): 351 to 621 s each on 16 vCPUs (AMD EPYC)."]}